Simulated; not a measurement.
{"formula": "C20H28CoNa2O26", "space_group": "P-1", "property": "refractive index and optical absorption", "method": {"name": "r²SCAN+U+rVV10 by independent particles, moved to HSE06's gap, without excitons, local fields, phonons or spin–orbit coupling", "program": "dft", "known_error": "We have no test on magnets, and in our tests on 54 other crystals with direct gaps over 1.2 eV, it missed the refractive index measured below the gap by 3% on average."}, "notes": ["In a magnet one shift for all transitions is crude, and those within an ion's own shell, which colour many such crystals, are missing. Local fields would lower the index and the absorption most for light polarised perpendicular to its chains.", "The onsets share the error of HSE06's gap. In our tests on 44 magnetic insulators of 3d metals, HSE06 missed the measured gap, mostly an edge of absorption, by 0.7 eV on average, and was usually too wide.", "Coordinates of k are in the reciprocal axes of the conventional cell.", "The remaining notes are on the crystal's structure and ground state.", "In our tests on oxides, the gap in r²SCAN with a U missed measured ones by 0.5 eV on average, and was about as often too wide as too narrow.", "r²SCAN+U+rVV10 can choose the wrong magnetic order, or give one to a crystal that really has none.", "With a U, an order of the d orbitals can distort a crystal far more than it really does."], "caution": "The crystal's structure or ground state is in some doubt; see the notes after the results.", "structure": {"cell": {"a": 7, "b": 10.229, "c": 10.647, "alpha": 86.66, "beta": 71.75, "gamma": 78.1}, "sites": [["Na", "2i", 0.3179, 0.6727, 1], ["Co", "1a", 0, 0, 0], ["H", "2i", 0.0364, 0.1601, 0.5019], ["H", "2i", 0.0409, 0.0611, 0.7399], ["H", "2i", 0.0606, 0.2265, 0.0773], ["H", "2i", 0.1227, 0.4982, 0.7484], ["H", "2i", 0.1391, 0.2243, 0.9212], ["H", "2i", 0.2125, 0.9368, 0.7403], ["H", "2i", 0.2377, 0.3994, 0.0766], ["H", "2i", 0.2928, 0.0646, 0.2543], ["H", "2i", 0.3122, 0.3985, 0.9235], ["H", "2i", 0.3337, 0.9388, 0.0772], ["H", "2i", 0.3704, 0.5013, 0.2674], ["H", "2i", 0.4091, 0.9394, 0.9215], ["H", "2i", 0.4585, 0.9377, 0.2552], ["H", "2i", 0.4637, 0.8415, 0.504], ["C", "2i", 0.0388, 0.2784, 0.3286], ["C", "2i", 0.1089, 0.6131, 0.5781], ["C", "2i", 0.1321, 0.722, 0.3431], ["C", "2i", 0.1775, 0.4988, 0.6417], ["C", "2i", 0.1812, 0.6141, 0.4383], ["C", "2i", 0.3115, 0.3853, 0.5776], ["C", "2i", 0.3152, 0.5006, 0.3742], ["C", "2i", 0.3628, 0.2754, 0.6706], ["C", "2i", 0.3831, 0.3861, 0.4378], ["C", "2i", 0.4692, 0.7204, 0.6575], ["O", "2i", 0.0197, 0.8373, 0.3894], ["O", "2i", 0.0311, 0.2019, 0.9986], ["O", "2i", 0.093, 0.3025, 0.2082], ["O", "2i", 0.0961, 0.9977, 0.7981], ["O", "2i", 0.1035, 0.1664, 0.3752], ["O", "2i", 0.1975, 0.6999, 0.224], ["O", "2i", 0.2974, 0.2992, 0.7914], ["O", "2i", 0.3032, 0.9122, 0.9986], ["O", "2i", 0.3272, 0.4372, 0.0004], ["O", "2i", 0.4047, 0.0005, 0.1954], ["O", "2i", 0.4047, 0.8365, 0.6122], ["O", "2i", 0.4109, 0.6964, 0.7758], ["O", "2i", 0.4701, 0.1625, 0.6233]], "relaxed_in": "r²SCAN+U+rVV10 (U = 2.3 eV on Co)", "starting_structure": "a measured one from the Crystallography Open Database"}, "values": {"refractive_index_at_long_wavelengths": 1.68, "electronic_permittivity": 2.83, "refractive_index_at_589_nm": 1.73, "refractive_index_at_589_nm_by_polarisation": {"at 23° from a": 1.48, "at 35° from b": 1.83, "perpendicular to the ab plane": 1.84}, "birefringence_at_long_wavelengths": 0.328, "birefringence_at_589_nm": 0.366, "abbe_number": 20, "onset_of_direct_absorption_at_1_per_μm_eV": 4.03, "onset_above_band_gap_eV": 1.18, "onset_of_direct_absorption_at_10_per_μm_eV": 4.16, "direct_absorption_at_589_nm_per_μm": 0, "efficiency_of_an_ideal_solar_cell_0.5_μm_thick_by_direct_absorption_percent": 0.4}, "ground_state": {"method": "r²SCAN+U+rVV10", "program": "dft", "energy_above_hull_meV_per_atom": 89, "magnetic_order": "ferromagnetic", "kind_of_order_is_decided_in_this_method": false}, "notes_on_the_results": {"notes": ["Every transition is moved up by 0.82 eV, which makes the least direct gap 2.85 eV, as in HSE06. That is also its band gap.", "The transition across r²SCAN+U+rVV10's least direct gap, at the zone-boundary point k = (0, 0.5, 0), is forbidden or nearly so: its Kane energy 2|p|²/m is under 0.01 eV. The first transition at that point whose mean Kane energy is 1 eV or more lies 1.34 eV higher.", "Direct absorption that is under 1 per μm, but can still matter in a thick piece, begins at the least direct gap of 2.85 eV.", "Some polarisation reaches 1 per μm at 3.99 eV, and at 4.47 eV all of them do, a spread of 0.48 eV. The first polarisation lies at 31° from b and the last at 27° from a, 82° apart. In between, the strongest absorption falls back to 1.8 per μm, at 4.10 eV.", "Up to 10 eV, the mean ε₂, smoothed by 0.1 eV, has 6 peaks, of which the lowest in energy and the most prominent are 1.5 at 4.3 eV, 4.2 at 4.8 eV, 1.9 at 5.8 eV and 2.8 at 8.2 eV.", "Sunlight (AM1.5G) offers 2.8 mA/cm² above the band gap of 2.85 eV, of which a film 500 nm thick on a mirror, with no reflection at its front, absorbs 0.2. With only the radiative loss of a perfect absorber with that gap, a film's efficiency would be 0.4%.", "The remaining notes are on the crystal's structure and ground state.", "Its volume ends 6% smaller than in the measured structure from which it began. The calculation leaves out thermal and zero-point expansion.", "The crystal's relaxation began in space group C2/m with 77 atoms in the primitive cell, and didn't keep that symmetry.", "The magnetic order is undecided, since the lowest states are too close to rank with confidence. The spins lie 7.0 Å or more apart and hardly couple, so they would be paramagnetic at all but the lowest temperatures."]}, "run_times": {"this_property": ["HSE06 single point with band energies (77 atoms, 12 k-points, bands at 6 k-points, spin-polarised): 97 s on 32 vCPUs (AMD EPYC).", "r²SCAN+U+rVV10 single point with independent-particle optics (77 atoms, 72 k-points, 333 bands, k·p interpolation between the k-points, spin-polarised): 5.7 min on 16 vCPUs (AMD EPYC).", "r²SCAN+U+rVV10 single point with independent-particle optics (77 atoms, 72 k-points, 1 k-point for the optics, 103 empty bands, spin-polarised): 6.9 min on 16 vCPUs (AMD EPYC).", "Together these used 4.2 vCPU-hours."]}}